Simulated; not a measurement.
{"formula": "La6SnAs4", "space_group": "Cmcm", "property": "magnetic ground state among collinear orders", "method": {"name": "r²SCAN+rVV10", "program": "dft", "known_error": "On metals with no moment on V to Ni or in an f shell in our tests, it told rightly whether a magnet has a net moment or is an antiferromagnet in 4 of 7, gave moments to 7 of 18 that have no magnetic order, and made weak magnets' moments several times too large. Its competing phases and elements may have used any of our builds. Put on one zero, their energies agreed within 0.13 meV per atom in nine of ten, but about one magnetic run in fifty ended in another state."}, "notes": ["The moments are spins alone, and a site's is that within a sphere whose radius is about 0.4 of its atom's shortest bond.", "A label such as La2 counts that element's sites, in the structure's order.", "The values with spin–orbit coupling rest on a further run, with no atom moved and the spins started along c. All the others leave it out.", "r²SCAN+rVV10 can give a metal moments that are too large, or that the real one lacks, and can choose the wrong order."], "caution": "Some of these results are doubtful; see the notes after them.", "structure": {"cell": {"a": 4.403, "b": 14.253, "c": 22.142}, "sites": [["La", "4a", 0, 0, 0], ["La", "4c", 0, 0.1705, 0.25], ["La", "8f", 0, 0.2737, 0.5829], ["La", "8f", 0, 0.4553, 0.1626], ["Sn", "4c", 0, 0.8369, 0.25], ["As", "8f", 0, 0.0903, 0.1251], ["As", "8f", 0, 0.3621, 0.0421]], "relaxed_in": "r²SCAN+rVV10", "starting_structure": "a calculated one from the Alexandria database"}, "values": {"magnetic_order": "ferromagnetic", "kind_of_order_is_decided_in_this_method": false, "net_moment_μB_per_formula_unit": 0.88, "magnetisation_T": 0.03, "site_moments_μB": {"La2": 0.11, "La4": 0.05}, "spin_polarisation_at_fermi_level_percent": -3, "with_spin_orbit": {"net_spin_moment_μB_per_formula_unit": 0.81}, "without_it_on_the_same_k_points": {"net_spin_moment_μB_per_formula_unit": 0.81}, "list_of_orders": [{"order": "parallel spins", "energy_meV_per_magnetic_atom": 0}, {"order": "no moments", "energy_meV_per_magnetic_atom": 47}]}, "ground_state": {"method": "r²SCAN+rVV10", "program": "dft", "energy_above_hull_meV_per_atom": 8}, "notes_on_the_results": {"notes": ["By their coarse meshes of k-points, the list's energies can be several meV off.", "The polarisation is averaged over about 0.1 eV, and is negative since it favours the minority spin.", "The magnetic order is undecided, since a rougher run with opposed spins, which are slight within the atomic spheres, ended near or below parallel spins and wasn't followed up. The values are for the lowest of the other states.", "No state is clearly lower than this one, of those found from five collinear starts. The list's distances and energies, per magnetic atom, are from rougher runs with fewer k-points, on the structure relaxed from parallel spins. With the two compared states relaxed and with the full k-points, the best other state lies 44 meV per magnetic atom higher. Most of the moment lies outside the spheres of the atoms that count as magnetic, so these energies aren't couplings between those atoms' spins. One rougher run, whose opposed spins are slight within the atomic spheres, ended 0.3 meV per magnetic atom below parallel spins, and isn't counted among the other states. So parallel spins may lead by less or not at all. The atoms that count as magnetic here are half of the La."]}}